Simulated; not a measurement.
{"formula": "LiPuF6", "space_group": "R-3", "property": "effective masses", "method": {"name": "r²SCAN without spin–orbit coupling or phonons, as the bare bands' conductivity masses, averaged over each edge's carriers at 300 K", "program": "The DFT code and BoltzTraP2 26.3.1"}, "notes": ["A carrier's mass is the harmonic mean over directions.", "The distance to the next band is the least at one k-point, among the states within 0.1 eV of the edge.", "A density-of-states mass is that of one band with both spins which would hold as many carriers.", "The moments are held in their order, which a real crystal may have lost at 300 K. Another order, even of nearly the same energy, can halve or double a heavy mass.", "Values are capped at 50 mₑ. A heavier mass is only rough, and the interpolation's noise can make it far too light.", "In reality an actinide's 5f bands are much changed by spin–orbit coupling and by correlation, which are left out, so the figures for any edge that is made of them are only a rough guide.", "Coordinates of k are in the reciprocal axes of the conventional cell.", "The remaining notes are on the crystal's structure and ground state.", "A partly filled 5f shell has several states in r²SCAN, and a calculation can end in one that is up to 0.1 eV per atom above the lowest, with another gap and another ranking of the magnetic orders.", "r²SCAN puts the filled 5f levels of plutonium too high and the empty ones too low, so the real gap may be much wider than r²SCAN's, as it was by 1.5 to 2 eV in our tests of three dioxides.", "r²SCAN can choose the wrong magnetic order, or give one to a crystal that really has none."], "caution": "Some of these results are doubtful; see the notes after them.", "values": {"electron_mass_mₑ": "over 50", "electron_masses_by_direction_mₑ": {"in the ab plane": "over 50", "along c": "over 50"}, "electron_density_of_states_mass_mₑ": 46, "effective_density_of_conduction_states_at_300_K_per_cm3": 7.9e+21, "conduction_bottom_at": "zone-boundary point k = (0, 0.5, 1)", "distance_to_the_next_conduction_band_of_its_spin_eV": 0.67, "distance_to_the_conduction_bottom_of_the_other_spin_eV": 0.33, "hole_mass_mₑ": 46, "hole_masses_by_direction_mₑ": {"in the ab plane": "over 50", "along c": 33}, "hole_density_of_states_mass_mₑ": 27, "effective_density_of_valence_states_at_300_K_per_cm3": 3.6e+21, "valence_top_at": "zone-boundary point k = (0.5, 0, 0.5)", "distance_to_the_next_valence_band_of_its_spin_eV": 0.0, "distance_to_the_valence_top_of_the_other_spin_eV": 1.27}, "structure": {"cell": {"a": 5.173, "c": 14.265}, "sites": [["Li", "3a", 0, 0, 0], ["Pu", "3b", 0, 0, 0.5], ["F", "18f", 0.007, 0.3664, 0.7494]], "relaxed_in": "r²SCAN", "starting_structure": "a calculated one from the Alexandria database"}, "ground_state": {"method": "r²SCAN", "program": "dft", "energy_above_hull_meV_per_atom": 0, "magnetic_order": "ferromagnetic", "kind_of_order_is_decided_in_this_method": false}, "notes_on_the_results": {"notes": ["The conduction band comes within 0.02 eV of its bottom at the zone-boundary point k = (0.5, 0, 0.5) too.", "Electrons, whose edge lies at the zone-boundary point k = (0, 0.5, 1): 1500 mₑ in the ab plane and over 100000 along c, with a harmonic mean of 2200. Their band comes within 0.02 eV of that edge at the zone-boundary point k = (0.5, 0, 0.5), where the gap counts as direct. Their density-of-states mass, that of one band with both spins which would hold as many carriers as all their valleys do, is 46.2 mₑ. At the edge's own wavevector, the next band of its spin lies 0.71 eV higher. Among the states within 0.1 eV of the edge, that vertical distance falls to about 0.67 eV. The other spin's edge lies about 0.33 eV higher.", "Holes, whose edge lies at the zone-boundary point k = (0.5, 0, 0.5): 58 mₑ in the ab plane and 32.7 along c, with a harmonic mean of 46.3. Their density-of-states mass, that of one band with both spins which would hold as many carriers as all their valleys do, is 27.2 mₑ. At the edge's own wavevector, the next band of its spin lies 0.06 eV lower. Among the states within 0.1 eV of the edge, that vertical distance falls to zero. The other spin's edge lies about 1.27 eV lower.", "The gap of these bands, 1.62 eV, is well under HSE06's, 3.75, so their edges may be other states than the real ones, or have other shapes.", "The remaining notes are on the crystal's structure and ground state.", "The ground state's moments on plutonium are the spins alone, without the orbital moments that spin–orbit coupling brings. The real moments on plutonium, and their order, may be quite different, or they may vanish.", "The magnetic order is undecided, since the lowest states are too close to rank with confidence."], "on_the_method": {"known_error": "We have no test on magnets or on bands as narrow as its electrons' and holes', whose masses depend strongly on the functional, and whose real carriers often hop as small polarons."}}, "run_times": {"this_property": ["r²SCAN single point with band energies, 4 runs (8 atoms, 7×7×7 k-mesh, spin-polarised): from 66 s (bands at 320 k-points) to 3.4 min (bands at 260 k-points) on 16 vCPUs, summing to 6.8 min.", "BoltzTraP2, band interpolation and Boltzmann transport (8 atoms, 5 bands, 260 irreducible k-points): 5 s on 4 vCPUs (AMD EPYC).", "Together these used 1.8 vCPU-hours."]}}